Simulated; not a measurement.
{"formula": "CeCdAsO", "space_group": "P4/nmm", "property": "effective masses", "method": {"name": "r²SCAN without spin–orbit coupling or phonons, as the bare bands' conductivity masses, averaged over each edge's carriers at 300 K", "program": "The DFT code and BoltzTraP2 26.3.1"}, "notes": ["A carrier's mass is the harmonic mean over directions.", "The distance to the next band is the least at one k-point, among the states within 0.1 eV of the edge.", "The masses are averaged over magnetic domains.", "The moments are held in their order, which a real crystal may have lost at 300 K. Another order, even of nearly the same energy, can halve or double a heavy mass.", "The remaining notes are on the crystal's structure and ground state.", "r²SCAN leaves the 4f electron of trivalent Ce at the Fermi level, which can make an insulator a metal. A partly filled 4f shell has several states in r²SCAN, and a calculation can end in one that is up to 0.1 eV per atom above the lowest.", "Beside the open 4f shell of trivalent Ce, Eu or Yb, the gap in r²SCAN usually opens at the 4f levels, and was 4 to 8 times too narrow in our tests on five oxides.", "r²SCAN can choose the wrong magnetic order, or give one to a crystal that really has none."], "caution": "Some of these results are doubtful; see the notes after them.", "structure": {"origin_choice": 2, "cell": {"a": 4.194, "c": 9.238}, "sites": [["Ce", "2c", 0.25, 0.25, 0.3769], ["Cd", "2a", 0.75, 0.25, 0], ["As", "2c", 0.25, 0.25, 0.8061], ["O", "2b", 0.75, 0.25, 0.5]], "relaxed_in": "r²SCAN", "starting_structure": "a measured one from the Crystallography Open Database"}, "values": {"electron_mass_mₑ": 1.5, "electron_masses_by_direction_mₑ": {"in the ab plane": 1.1, "along c": 4.7}, "electron_density_of_states_mass_mₑ": 1.4, "effective_density_of_conduction_states_at_300_K_per_cm3": 4.3e+19, "distance_to_the_next_conduction_band_of_its_spin_eV": 0.02, "hole_mass_mₑ": 16, "hole_masses_by_direction_mₑ": {"in the ab plane": 21, "along c": 11}, "hole_density_of_states_mass_mₑ": 16, "effective_density_of_valence_states_at_300_K_per_cm3": 1.6e+21, "distance_to_the_next_valence_band_of_its_spin_eV": 0.0}, "ground_state": {"method": "r²SCAN", "program": "dft", "energy_above_hull_meV_per_atom": 0, "magnetic_order": "antiferromagnetic", "kind_of_order_is_decided_in_this_method": false}, "notes_on_the_results": {"notes": ["HSE06 puts a band edge in another valley, so the masses may differ from these.", "The gap of these bands, 0.61 eV, is well under HSE06's, 1.82, so their edges may be other states than the real ones, or have other shapes.", "The conduction band may be cerium's 4f, which r²SCAN misplaces.", "The magnetic cell is twice as large as the crystal's primitive cell. That folds the bands, so the next band can be the same one, brought from another wavevector.", "The remaining notes are on the crystal's structure and ground state.", "The magnetic order is undecided, since the states that were compared may fill their orbitals differently.", "In its magnetic order, a distortion strains the crystal by up to 0.2% and shifts atoms by up to 0.03 Å, which is averaged out in the structure that is given."], "on_the_method": {"known_error": "We have no test on magnets or on bands as narrow as its holes', whose masses depend strongly on the functional, and whose real carriers often hop as small polarons."}}, "run_times": {"this_property": ["r²SCAN single point with band energies, 6 runs (16 atoms, 126 k-points, spin-polarised): from 2.6 min (bands at 1 k-point) to 4.0 min (bands at 320 k-points) on 16 vCPUs (AMD EPYC), summing to 21 min.", "BoltzTraP2, band interpolation and Boltzmann transport (16 atoms, 18 bands, 421 irreducible k-points): 7 s on 4 vCPUs (AMD EPYC).", "Together these used 5.5 vCPU-hours."]}}